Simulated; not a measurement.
{"formula": "V3Pt", "space_group": "Pm-3n", "property": "magnetic ground state among collinear orders", "method": {"name": "r²SCAN", "program": "dft", "known_error": "On metals of V to Ni other than oxides and halides in our tests, it told rightly whether a magnet has a net moment or is an antiferromagnet in 82 of 96, made strong magnets' net moments 14% too large on average, and gave moments to 13 of 22 that have no magnetic order."}, "notes": ["The moments are spins alone, and a site's is that within a sphere whose radius is about 0.4 of its atom's shortest bond.", "The values with spin–orbit coupling rest on a further run, with no atom moved and the spins started along c. All the others leave it out.", "r²SCAN can give a metal moments that are too large, or that the real one lacks, and can choose the wrong order."], "caution": "Some of these results are doubtful; see the notes after them.", "structure": {"cell": {"a": 4.794}, "sites": [["V", "6c", 0.25, 0, 0.5], ["Pt", "2a", 0, 0, 0]], "relaxed_in": "r²SCAN", "starting_structure": "a measured one from the Crystallography Open Database"}, "values": {"magnetic_order": "antiferromagnetic", "kind_of_order_is_decided_in_this_method": true, "net_moment_μB_per_formula_unit": 0.0, "site_moments_μB": {"V": [0.71, -0.71, 0.0]}, "with_spin_orbit": {"sizes_of_spin_moments_μB": {"V": {"from": 0.01, "to": 0.69}}}, "without_it_on_the_same_k_points": {"sizes_of_spin_moments_μB": {"V": {"from": 0.0, "to": 0.71}}}, "list_of_orders": [{"order": "the ground state's order (spins opposed in all of the V–V pairs at 2.39 Å, half at 2.93 Å and none at 4.78 Å)", "energy_meV_per_magnetic_atom": -16.4}, {"order": "spins opposed in all of the V–V pairs at 2.39 Å and none at 4.78 Å (0.9 μB on only 1/3 of the V)", "energy_meV_per_magnetic_atom": -14.9}, {"order": "parallel spins (0.1 μB on V)", "energy_meV_per_magnetic_atom": 0}, {"order": "spins opposed in all of the V–V pairs at 2.39 Å and 2/3 at 4.78 Å (0.3 μB on only 1/3 of the V)", "energy_meV_per_magnetic_atom": 0.7}]}, "ground_state": {"method": "r²SCAN", "program": "dft", "energy_above_hull_meV_per_atom": 0}, "notes_on_the_results": {"notes": ["By their coarse meshes of k-points, the list's energies can be several meV off.", "Spins are opposed in all of the V–V pairs at 2.40 Å and in half at 2.94 Å. The spins form alternating (110) layers, 1.7 Å apart.", "This is the lowest state found from 11 collinear starts. The list's distances and energies, per magnetic atom, are from rougher runs with fewer k-points, on the structure relaxed from parallel spins. With the two compared states relaxed and with the full k-points, this state lies 18.6 meV per magnetic atom below parallel spins. The list leaves out the state without moments, which lies at +1.4. The atoms that count as magnetic here are 2/3 of the V."]}}